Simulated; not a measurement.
{"series": "Cl on the dangling bonds in a stack of Al₂O₃ on In-terminated InP(001)", "what_changes": "the site", "about": "These values are gathered from the members' own records, and the series may have further members that aren't given here. A pair of members is compared in the methods that have both. The methods disagree on it if two put it in opposite orders, each by more than any stated margin, and it's otherwise too close to tell if one is within that margin. Signs are counted likewise. A percentage is null where the mean size is within the margin. Agreement between methods doesn't show that they're right.", "quantities": [{"quantity": "the binding energy against the free atoms or radicals, in eV, with the Fermi level at mid-gap in InP", "methods_and_checks": ["Plane-wave PAW DFT, with waves that fade out about a cutoff of 510 eV and end at 561, the one k-point (¼, ¼, ¼) and 0.01 eV of Gaussian smearing. The meta-GGA r²SCAN and the screened hybrid HSE06 each relaxed all the atoms, at a fixed lattice. The learned potential PET-MAD proposed the forms. Each defect is in its lowest held charge, and a group such as OH is whole unless a note says otherwise. A layer's band edges are calculated apart, in the same functional on a k-mesh, and lined up by the potential at its inner atoms. They are the bulk material's, and lack a thin layer's confinement, though a monolayer's are those of the lone sheet. A crystal's have r²SCAN's shift from spin–orbit coupling, which nothing else has, and a glass's lie in the tails of its bands. Against 10 measured activation energies of H₂'s reaction with dangling bonds and of the H's loss, with zero-point terms, HSE06 was 0.35 eV off on average (16% of their size). That missed our marks, but beat predicting no change between like cases. The others' mean misses were: HISS 0.36 eV (17%), r²SCAN 0.39 eV (18%). At the Si and Ge of a channel, its barriers counted from H₂ in the gas were on average 0.33 eV too low (21%), and its energies to free an H atom 0.48 eV too high (18%). Some of the measured barriers count from H₂ dissolved in the oxide, which could move that first error by 0.1 eV (6%) either way. Those are all in Si, SiGe, SiC or SiO₂, and no other material's, passivant's or step's energy was checked. r²SCAN's anharmonic X–H stretches were on average 2.6% from 12 measured ones, some of them on free surfaces. That failed our check, as it did no better between like cases than predicting no change. Against 10 measured levels of dangling bonds at Si and SiC under SiO₂, HSE06 was 0.58 eV off on average (28% of the gap). That failed our check, as it did no better between like cases than predicting no change. On Si its +1/0 levels were on average 0.31 eV too low (28%), and its 0/−1 levels 0.13 eV too high (12%). On SiC those of a C adatom over a second-layer C, which may not be the measured centre, were 2.01 eV too high (62%). Against 46 measured levels of main-group defects in bulk crystals, placed in the middle of such stacks' channels, HSE06 gave a value for 43, and was 0.13 eV off on average (7% of the gap). That missed our marks, but beat predicting no change between like cases. Against 24 measured levels of transition metals placed likewise, HSE06 was 0.18 eV off on average (13% of the gap). That passed our check. Against 9 measured levels in insulators, which are less surely assigned, HSE06 gave a value for 7, and was 0.54 eV off on average (8% of the insulator's calculated gap), mostly too low. That missed our marks, but beat predicting no change between like cases. Against 36 measured valence offsets at insulators, HSE06 was 0.73 eV off on average (36% of their size), mostly too low. That missed our marks, but beat predicting no change between like cases. HSE06's isotropic hyperfine couplings were a median of 22% from 9 measured ones. That missed our marks, but beat predicting no change between like cases. For Al₂O₃ on In-terminated InP(001), the HSE06 barrier for electrons from the valence edge of InP into amorphous Al₂O₃, as a mean over its interfaces, is 0.16 eV (4%) over the median of 2 laboratories' measurements, which span 0.6 eV. On Al₂O₃ on In-terminated InP(001): The disorder of so small a cell leaves a built-in field of about 0.5 V/nm in the film, in HSE06, which shifts its levels with depth."], "members": [{"member": "a dangling bond on In, backed by two P and one O, at H114, 0.4 Å into the InP from interface 1, the upper cation-terminated (001) face of InP under Al₂O₃", "note": "At mid-gap HSE06 has the charge +1 when bare, and 0 with the passivant. The stack was built round an H atom at this site, so a larger passivant may have less room than one that was there as the insulator grew. In HSE06 the passivant isn't only a cap, as it also bonds to other atoms: in charge 0, In99. Such a charge's energies aren't those of one bond. Bare: In HSE06's charge +1 the stack has rebonded well beyond the defect, and an atom over 5 Å away has moved by over 1 Å. Its energy and levels include that rearrangement."}, {"member": "a dangling bond on In, backed by two P and one O, at H122, 0.3 Å into the InP from interface 2, the lower cation-terminated (001) face of InP under Al₂O₃", "note": "At mid-gap HSE06 has the charge +1 when bare, and 0 with the passivant. The stack was built round an H atom at this site, so a larger passivant may have less room than one that was there as the insulator grew. In HSE06 the passivant isn't only a cap, as it also bonds to other atoms: in charge 0, In5. Such a charge's energies aren't those of one bond. Bare: In HSE06's charge +1 every held start rebonded, so that the defect left the site at which it was made, or spread into the glass. A level to a charge that stayed includes that rearrangement, which needn't be undone when the carrier returns.", "HSE06": 2.69, "HISS": 2.75, "r²SCAN": 3.13}]}, {"quantity": "the energy that passivation takes up, in eV, with atoms exchanged with their elements and the Fermi level at mid-gap in InP", "methods_and_checks": ["Plane-wave PAW DFT, with waves that fade out about a cutoff of 510 eV and end at 561, the one k-point (¼, ¼, ¼) and 0.01 eV of Gaussian smearing. The meta-GGA r²SCAN and the screened hybrid HSE06 each relaxed all the atoms, at a fixed lattice. The learned potential PET-MAD proposed the forms. Each defect is in its lowest held charge, and a group such as OH is whole unless a note says otherwise. A layer's band edges are calculated apart, in the same functional on a k-mesh, and lined up by the potential at its inner atoms. They are the bulk material's, and lack a thin layer's confinement, though a monolayer's are those of the lone sheet. A crystal's have r²SCAN's shift from spin–orbit coupling, which nothing else has, and a glass's lie in the tails of its bands. Against 10 measured activation energies of H₂'s reaction with dangling bonds and of the H's loss, with zero-point terms, HSE06 was 0.35 eV off on average (16% of their size). That missed our marks, but beat predicting no change between like cases. The others' mean misses were: HISS 0.36 eV (17%), r²SCAN 0.39 eV (18%). At the Si and Ge of a channel, its barriers counted from H₂ in the gas were on average 0.33 eV too low (21%), and its energies to free an H atom 0.48 eV too high (18%). Some of the measured barriers count from H₂ dissolved in the oxide, which could move that first error by 0.1 eV (6%) either way. Those are all in Si, SiGe, SiC or SiO₂, and no other material's, passivant's or step's energy was checked. r²SCAN's anharmonic X–H stretches were on average 2.6% from 12 measured ones, some of them on free surfaces. That failed our check, as it did no better between like cases than predicting no change. Against 10 measured levels of dangling bonds at Si and SiC under SiO₂, HSE06 was 0.58 eV off on average (28% of the gap). That failed our check, as it did no better between like cases than predicting no change. On Si its +1/0 levels were on average 0.31 eV too low (28%), and its 0/−1 levels 0.13 eV too high (12%). On SiC those of a C adatom over a second-layer C, which may not be the measured centre, were 2.01 eV too high (62%). Against 46 measured levels of main-group defects in bulk crystals, placed in the middle of such stacks' channels, HSE06 gave a value for 43, and was 0.13 eV off on average (7% of the gap). That missed our marks, but beat predicting no change between like cases. Against 24 measured levels of transition metals placed likewise, HSE06 was 0.18 eV off on average (13% of the gap). That passed our check. Against 9 measured levels in insulators, which are less surely assigned, HSE06 gave a value for 7, and was 0.54 eV off on average (8% of the insulator's calculated gap), mostly too low. That missed our marks, but beat predicting no change between like cases. Against 36 measured valence offsets at insulators, HSE06 was 0.73 eV off on average (36% of their size), mostly too low. That missed our marks, but beat predicting no change between like cases. HSE06's isotropic hyperfine couplings were a median of 22% from 9 measured ones. That missed our marks, but beat predicting no change between like cases. For Al₂O₃ on In-terminated InP(001), the HSE06 barrier for electrons from the valence edge of InP into amorphous Al₂O₃, as a mean over its interfaces, is 0.16 eV (4%) over the median of 2 laboratories' measurements, which span 0.6 eV. On Al₂O₃ on In-terminated InP(001): The disorder of so small a cell leaves a built-in field of about 0.5 V/nm in the film, in HSE06, which shifts its levels with depth."], "members": [{"member": "a dangling bond on In, backed by two P and one O, at H114, 0.4 Å into the InP from interface 1, the upper cation-terminated (001) face of InP under Al₂O₃", "note": "At mid-gap HSE06 has the charge +1 when bare, and 0 with the passivant. The stack was built round an H atom at this site, so a larger passivant may have less room than one that was there as the insulator grew. In HSE06 the passivant isn't only a cap, as it also bonds to other atoms: in charge 0, In99. Such a charge's energies aren't those of one bond. Bare: In HSE06's charge +1 the stack has rebonded well beyond the defect, and an atom over 5 Å away has moved by over 1 Å. Its energy and levels include that rearrangement."}, {"member": "a dangling bond on In, backed by two P and one O, at H122, 0.3 Å into the InP from interface 2, the lower cation-terminated (001) face of InP under Al₂O₃", "note": "At mid-gap HSE06 has the charge +1 when bare, and 0 with the passivant. The stack was built round an H atom at this site, so a larger passivant may have less room than one that was there as the insulator grew. In HSE06 the passivant isn't only a cap, as it also bonds to other atoms: in charge 0, In5. Such a charge's energies aren't those of one bond. Bare: In HSE06's charge +1 every held start rebonded, so that the defect left the site at which it was made, or spread into the glass. A level to a charge that stayed includes that rearrangement, which needn't be undone when the carrier returns.", "HSE06": -1.38, "HISS": -1.54, "r²SCAN": -1.83}]}]}